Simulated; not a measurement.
{"formula": "CaLaON", "space_group": "Pmma", "property": "relaxed structure and formation energy", "method": {"name": "r²SCAN", "program": "dft", "known_error": "On compounds other than oxides and halides in our tests, it missed measured formation enthalpies by 0.06 eV per atom and volumes by 1.6% on average. Its competing phases and elements may have used any of our builds. Put on one zero, their energies agreed within 0.13 meV per atom in nine of ten, but about one magnetic run in fifty ended in another state."}, "notes": ["A learned potential took the relaxation's first steps, and DFT finished it. No distortion of lower symmetry was looked for, except any that an order of spins or orbitals brings, so the crystal may be unstable against one.", "The hull is built from a list of measured and predicted phases of these elements, in the same method. Most of those were relaxed by a learned potential and then loosely by DFT, which in a few left the potential's cell as it was.", "Our list of phases has no other structure of this formula, so none was compared.", "The gap in r²SCAN is typically 20 to 30% too narrow, by our tests."], "structure": {"cell": {"a": 5.07, "b": 4.068, "c": 7.424}, "sites": [["Ca", "2e", 0.25, 0, 0.1512], ["La", "2f", 0.25, 0.5, 0.6742], ["O", "2f", 0.25, 0.5, 0.3317], ["N", "2e", 0.25, 0, 0.8321]], "relaxed_in": "r²SCAN", "before_relaxation": {"source": "a calculated one from the Open Quantum Materials Database", "space_group": "Pmma", "cell": {"a": 5.055, "b": 4.049, "c": 7.401}, "sites": [["Ca", "2e", 0.25, 0, 0.1513], ["La", "2f", 0.25, 0.5, 0.6745], ["O", "2f", 0.25, 0.5, 0.3338], ["N", "2e", 0.25, 0, 0.8321]]}}, "values": {"formation_energy_eV_per_atom": -2.246, "energy_above_hull_meV_per_atom": 129, "cohesive_energy_eV_per_atom": 5.66, "band_gap_eV": 1.65, "gap_is_direct": false, "least_direct_gap_eV": 1.68, "density_g_per_cm3": 4.53, "volume_Å3_per_atom": 19.14, "magnetic_order": "none", "dimensions_of_bonding": 3, "is_polar": false, "nearest_neighbours_Å": {"La–N": 2.35, "Ca–N": 2.37, "Ca–O": 2.44}, "neighbours": {"Ca": "3 N (1 at 2.37 and 2 at 2.54 Å) and 2 O at 2.44 Å [CaN₃O₂ trigonal bipyramid]", "La": "2 N at 2.35 Å and 3 O at 2.54 Å [LaN₂O₃ trigonal bipyramid]", "O": "2 Ca at 2.44 Å and 3 La at 2.54 Å", "N": "2 La at 2.35 Å and 3 Ca (1 at 2.37 and 2 at 2.54 Å)"}, "shortest_distances_of_other_pairs_Å": {"Ca–Ca": 3.39, "Ca–La": 3.5, "La–La": 3.62}, "lowest_mixture_of_other_formulas": [{"formula": "CaO", "space_group": "Fm-3m", "share_of_atoms": 0.5, "formation_energy_eV_per_atom": -3.219, "structure_is_from": "the Materials Project"}, {"formula": "LaN", "space_group": "I4mm", "share_of_atoms": 0.5, "formation_energy_eV_per_atom": -1.531, "structure_is_from": "our own calculations"}], "energy_above_that_mixture_meV_per_atom": 129}, "notes_on_the_results": {"notes": ["Through its 2 O and 3 N, Ca shares edges with 2 Ca and 4 La, and corners with 4 Ca (Ca–O/N–Ca 113 to 174°) and 4 La. Through its 3 O and 2 N, La shares edges with 4 Ca and 2 La, and corners with 4 Ca and 4 La (La–N/O–La 120 to 178°).", "The formation energy is relative to fcc Ca, double hcp La, O₂ molecules and N₂ molecules.", "The LaN in the mixture lies 12 meV per atom below a measured form, which is in space group Fm-3m (COD 1537959).", "No moments survive from a start with parallel spins.", "The band gap is indirect, from a point near k = (0, 0.4, 0) to a point near k = (0, 0.33, 0). At their nearest, the two edges' k-points lie 0.11 Å⁻¹ apart. The least direct gap lies at a point near k = (0, 0.36, 0). Here k is in the reciprocal axes of the conventional cell."]}, "run_times": {"relaxation_and_ground_state": ["The learned potential PET-MAD, first guess at the structure, which DFT may not use (8 atoms): 11 s on 4 vCPUs (Intel Xeon).", "r²SCAN single point, 2 runs (8 atoms): 9 s (72 k-points, spin-polarised) and 11 s (252 k-points) on 4 vCPUs (Intel Xeon).", "r²SCAN relaxation (8 atoms, 72 k-points, 6 steps): 11 s on 4 vCPUs (Intel Xeon).", "r²SCAN single point with band energies, 2 runs (8 atoms, 72 k-points): 11 s (bands at 21 k-points) and 12 s (bands at 92 k-points) on 4 vCPUs (Intel Xeon).", "Together these used 4.3 vCPU-minutes."]}}